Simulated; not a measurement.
{"formula": "Ba2YO3F", "space_group": "P4/nmm", "property": "Bader charges", "method": {"name": "r²SCAN, with Bader's analysis of the density", "program": "our DFT code", "known_error": "In our tests on over 100 crystals, our DFT code's and VASP's mean charges of an element differed by 0.01 e in the median, and by about 0.3 e at most, in perchlorates, where our DFT code's match a calculation with all the electrons."}, "notes": ["Sites are numbered by element in the order of the structure's list, and are given only where an element's atoms differ by 0.05 e or more.", "A Bader charge is not an oxidation state: in a salt it's usually smaller, and in an alloy it also counts how the atoms share the space.", "Our own script averages the atoms' charges, and gives any maximum of the density on a bond between two like atoms of a non-metal or metalloid to those atoms.", "The remaining notes are on the crystal's structure and ground state.", "The gap in r²SCAN is typically 20 to 30% too narrow, by our tests."], "structure": {"origin_choice": 2, "cell": {"a": 4.367, "c": 13.661}, "sites": [["Ba", "2c", 0.25, 0.25, 0.1017], ["Ba", "2c", 0.25, 0.25, 0.38], ["Y", "2c", 0.25, 0.25, 0.7595], ["O", "2c", 0.25, 0.25, 0.919], ["O", "4f", 0.75, 0.25, 0.2642], ["F", "2c", 0.25, 0.25, 0.5746]], "relaxed_in": "r²SCAN", "starting_structure": "a calculated one, made by putting other elements into a structure from the Materials Project or the Crystallography Open Database and relaxing it with the learned potential PET-OMat"}, "values": {"mean_charges_e": {"Ba": 1.55, "Y": 2.16, "O": -1.46, "F": -0.88}, "charges_of_unlike_sites_e": {"Ba1": 1.52, "Ba2": 1.59}, "mean_basin_volumes_Å3": {"Ba": 25.8, "Y": 12.0, "O": 16.3, "F": 17.7}}, "ground_state": {"method": "r²SCAN", "program": "our DFT code", "energy_above_hull_meV_per_atom": 7, "magnetic_order": "none"}, "run_times": {"this_property": ["Our DFT code, r²SCAN single point with Bader charges (14 atoms, 144 k-points): 18 s on 4 vCPUs (AMD EPYC)."]}}